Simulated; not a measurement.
{"formula": "AcPuO4(OH)2", "space_group": "P-1", "property": "orbital make-up of the electronic states", "method": {"name": "r²SCAN+U (U = 1 eV on Pu), with Löwdin's projections of the states", "program": "dft", "known_error": "We haven't tested it with a U on an f shell, and without a U another choice of orbitals often changes a share by 10 to 60% of itself, and typically moves a centre by 0.1 eV, or by 0.3 for an early metal's d and 0.7 for a metal's p."}, "notes": ["The DFT code projects the states on free atoms' orbitals, made orthogonal by Löwdin's method, and our own script averages over energy, so counts and shares are approximate.", "A shell's centre is the mean energy of the middle 80% of its filled states, over all its element's atoms, and its marks are the means around their 10% and 90% points. Its count includes its share of the bonds, so a formally empty shell has one too.", "What a shell has below the lowest energy that is counted, as in the 2s bands of N, O and F, is left out, so its count can be short.", "Energies are from the valence-band top, and states are counted down to −12 eV. A shell may have gaps between its marks, so its centre is a mean and needn't be a level. Weight in a distant band can pull a mark far out, and the centre too.", "The U lowers the filled states of the shell that it acts on and raises the empty ones, so these figures depend on its size.", "In reality the 5f states of Pu are much changed by spin–orbit coupling and by correlation, which are left out, so their figures are only a rough guide.", "The shares of the highest filled and the lowest empty state are means over any states that are degenerate with them. Those within 0.3 eV can differ, since a flatter band nearby can outweigh that state.", "The rest of the states lies in shells that aren't named, such as most elements' outer s, or in no orbital, as between the atoms. Most metals' empty p shells aren't projected on, so their neighbours' counts and shares take in part of that weight.", "The d shells of Ac and Pu are wide enough to take in part of the neighbours' states, so their weight in the filled states can be too high.", "The f shell of Ac is empty in the free atom, so its count is mixed in from other states, and its weight in the filled states depends much on the projection.", "The remaining notes are on the crystal's structure and ground state.", "With spin–orbit coupling a gap in r²SCAN+U is usually too narrow, so it needn't be nearer the real one than the gap without.", "r²SCAN+U can choose the wrong magnetic order, or give one to a crystal that really has none."], "caution": "The crystal's structure or ground state is in some doubt; see the notes after the results.", "structure": {"cell": {"a": 4.743, "b": 6.593, "c": 4.625, "alpha": 68.39, "beta": 79.47, "gamma": 70.6}, "sites": [["Ac", "1a", 0, 0, 0], ["Pu", "1h", 0.5, 0.5, 0.5], ["O", "2i", 0.0709, 0.7709, 0.62], ["O", "2i", 0.2529, 0.5252, 0.2198], ["O", "2i", 0.4208, 0.2222, 0.7815], ["H", "2i", 0.0659, 0.3232, 0.295]], "relaxed_in": "r²SCAN+U (U = 1 eV on Pu)", "starting_structure": "a calculated one from the Alexandria database"}, "values": {"filled_shells": {"Ac 6d": {"electrons_per_atom": 0.9, "centre_eV": -2.46, "lower_mark_eV": -4.7, "upper_mark_eV": -0.7}, "Ac 5f": {"electrons_per_atom": 0.3, "centre_eV": -1.85, "lower_mark_eV": -4.5, "upper_mark_eV": -0.4}, "Pu 6d": {"electrons_per_atom": 1.6, "centre_eV": -3.22, "lower_mark_eV": -5.0, "upper_mark_eV": -1.7}, "Pu 5f": {"electrons_per_atom": 4.8, "centre_eV": -1.63, "lower_mark_eV": -3.2, "upper_mark_eV": -0.3}, "O 2p": {"electrons_per_atom": 4.5, "centre_eV": -2.09, "lower_mark_eV": -4.5, "upper_mark_eV": -0.4}, "H 1s": {"electrons_per_atom": 0.3, "centre_eV": -5.01, "lower_mark_eV": -5.5, "upper_mark_eV": -3.0}}, "shares_within_0.3_eV_of_the_valence_band_top_percent": {"O 2p": 73, "Pu 5f": 18, "Ac 5f": 1, "Ac 6d": 1, "the rest": 7}, "shares_within_0.3_eV_of_the_conduction_band_bottom_percent": {"Pu 5f": 78, "O 2p": 18, "Ac 6d": 1, "Ac 5f": 1, "the rest": 2}, "shares_of_the_highest_filled_state_percent": {"O 2p": 69, "Pu 5f": 20, "Ac 5f": 2, "the rest": 9}, "shares_of_the_lowest_empty_state_percent": {"Pu 5f": 81, "O 2p": 14, "Ac 6d": 1, "Ac 5f": 1, "the rest": 3}}, "ground_state": {"method": "r²SCAN+U", "program": "dft", "energy_above_hull_meV_per_atom": 70, "magnetic_order": "antiferromagnetic"}, "notes_on_the_results": {"notes": ["The remaining notes are on the crystal's structure and ground state.", "The crystal's relaxation moved far from the starting structure.", "The ground state's moments on plutonium are the spins alone, without the orbital moments that spin–orbit coupling brings. The real moments on plutonium, and their order, may be quite different, or they may vanish.", "The electrons with a U may settle in several states, and this is the lowest that a search found in this cell."]}, "run_times": {"this_property": ["r²SCAN+U single point with density of states (20 atoms, 108 k-points, 720-point k-mesh for the density of states, spin-polarised): 6.4 min on 16 vCPUs (Intel Xeon)."]}}